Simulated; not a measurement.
{"formula": "BiSiSe3", "space_group": "R-3", "property": "point defect", "of": {"defect": "I on Se's site"}, "method": {"name": "DD-RSH-CAM supercell at one k-point, with the atoms held where r²SCAN+rVV10 left them after a search in PBEsol, and corrected for its size", "program": "VASP 6.6.1, with our DFT code for the band gap and the permittivities, our DFT code for the step to the valence-band top, and pydefect 0.10.1 for the correction", "known_error": "Seventeen donors' levels were 0.19 eV from measured ones on average, but the six deeper than 0.1 eV were 0.4 off and the worst 1.7. Any check of this hybrid's levels against measurement, here or in the notes, used r²SCAN's step from the supercell's highest filled level to the valence-band top. None was repeated with the hybrid's own step, which is used here. That step is calculated in our DFT code, and is taken to be the same in VASP."}, "notes": ["Charges from +1 to −1 were calculated, in a supercell of 50 atoms whose images lie 10.4 Å apart. There, at one mean-value k-point, away from Γ, VASP relaxed ten defect structures with PBEsol, and then, with r²SCAN+rVV10, the best at each charge that the defect held. A relaxation stops, often at its first step in the second functional, once it is predicted to gain under 4 meV more in the first or 8 meV in the second, and that gain is counted. One that runs out of steps may have up to 50 meV left. The size correction (after Kumagai and Oba) uses a static permittivity of 7 to 29 by axis.", "Only the nearest neighbours are listed, so longer bonds may be left out.", "The remaining notes are on the crystal's structure and ground state.", "The ground state's two gaps alone don't show whether spin–orbit coupling has inverted the bands.", "Without spin–orbit coupling, the gap in r²SCAN+rVV10 of a compound of Pb, Bi or Po can be far wider than the real one, as it is in PbTe and Bi₂Te₃.", "With spin–orbit coupling a gap in r²SCAN+rVV10 is usually too narrow, unless the bands are inverted, so it needn't be nearer the real one than the gap without."], "values": {"host_band_gap_eV": 1.39, "stable_charges": [1, -1], "transition_levels": [{"charges": "+1/-1", "above_valence_band_eV": 1.06, "below_conduction_band_eV": 0.34}]}, "structure": {"cell": {"a": 6.797, "c": 20.546}, "sites": [["Bi", "6c", 0, 0, 0.1671], ["Si", "6c", 0, 0, 0.4442], ["Se", "18f", 0.0018, 0.3207, 0.5908]], "relaxed_in": "r²SCAN+rVV10", "starting_structure": "a guess, made by putting other elements into another crystal's structure, and relaxing or resizing it with learned potentials"}, "ground_state": {"method": "r²SCAN+rVV10", "program": "our DFT code", "energy_above_hull_meV_per_atom": 0, "magnetic_order": "none"}, "notes_on_the_results": {"notes": ["VASP then ran DD-RSH-CAM on four of the defect's structures and on the perfect cell, with the atoms held. Those are the states that were stable in r²SCAN or might become so, and the hybrid hasn't tested any other charge. The valence-band top is the perfect cell's highest level, moved by DD-RSH-CAM's own step from its k-point to the true top, and the gap of 1.4 eV is DD-RSH-CAM's by our DFT code. These values leave out spin–orbit coupling, which narrows the ground state's gap by 0.52 eV. The step from the perfect cell's highest filled level to the valence-band top is 0.54 eV, by two DD-RSH-CAM runs in our DFT code on r²SCAN+rVV10's structures: the perfect supercell at its one k-point, and the crystal's own cell on a k-mesh. Having only one k-point shifts that level, usually downwards through the exact exchange, and counting the step from it cancels that error. DD-RSH-CAM's share of exact exchange falls from 100% at short range to 10% at long range, which is the inverse of the crystal's electronic permittivity, and is half way between at 0.4 Å.", "As the Fermi level rises through the gap, the defect's charge goes from +1 to −1. (+1/−1) lies 1.06 eV above the valence-band top and 0.34 eV below the conduction-band bottom. It takes more than one electron at once (negative U), and there the charge 0 lies 0.26 eV higher.", "Counting from the valence-band top, the study from r²SCAN+rVV10's energies, in HSE06's gap of 1.3 eV, has (+1/−1) at 0.96 eV. That puts (+1/−1) 0.34 eV below HSE06's conduction-band bottom.", "At a charge of +1, it has 1 Si at 2.55 Å, where Se had 1 Si at 2.29 Å. At a charge of −1, it has 1 Si at 2.49 Å, where Se had 1 Si at 2.29 Å, and lies 0.6 Å off the site."]}, "run_times": {"this_property": ["Our DFT code, r²SCAN DFPT permittivity and Born charges with their ground state (10 atoms, 98 k-points, further k-points of its own for the field's response): 57 s on 16 vCPUs (AMD EPYC).", "Our DFT code, RPA@r²SCAN dielectric matrix at one q-point with its ground state (10 atoms, 4 k-points, 1,143 empty bands, 150 eV screening cutoff): 22 s on 16 vCPUs (Intel Xeon).", "Our DFT code, DD-RSH-CAM single point (10 atoms, 4×4×4 k-mesh): 71 s on 16 vCPUs (Intel Xeon).", "Our DFT code, DD-RSH-CAM's screened stand-in single point with band energies (10 atoms, 4×4×4 k-mesh, bands at 1 k-point): 1.7 min on 16 vCPUs (Intel Xeon).", "Our DFT code, r²SCAN single point, 2 runs (10 atoms): 10 s (50 k-points) and 22 s (196 k-points) on 4 vCPUs (Intel Xeon).", "Our DFT code, r²SCAN single point with band energies, 2 runs (10 atoms, 50 k-points): 9 s (bands at 3 k-points) and 19 s (bands at 36 k-points) on 4 vCPUs.", "Our DFT code, HSE06 single point with band energies (10 atoms, 4×4×4 k-mesh, bands at 1 k-point): 2.0 min on 16 vCPUs (Intel Xeon).", "Our DFT code, r²SCAN single point with band energies (10 atoms, 81 k-points, bands at 4 k-points): 10 s on 4 vCPUs (Intel Xeon).", "Our DFT code, r²SCAN DFPT Γ-point phonons, permittivity and Born charges with their ground state (10 atoms, 98 k-points, further k-points of its own for the field's response): 97 s on 16 vCPUs (Intel Xeon).", "pydefect, finite-size charge corrections, 28 runs: 2 to 6 s each on 4 vCPUs, summing to 84 s.", "Our DFT code, DD-RSH-CAM single point of the perfect supercell for the step to the valence-band top (50 atoms, 1 k-point): 16 s on 16 vCPUs (Intel Xeon).", "Our DFT code, DD-RSH-CAM single point with band edges for the step to the valence-band top (10 atoms, 100 k-points): 24 s on 16 vCPUs (Intel Xeon).", "Its runs, timed or not, include those on the perfect crystal, and the semilocal search for the defect's structures."]}}